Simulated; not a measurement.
{"formula": "(NH4)3Al2(PO4)3", "space_group": "C2/c", "property": "Bader charges", "method": {"name": "r²SCAN, with Bader's analysis of the density", "program": "our DFT code", "known_error": "In our tests on over 100 crystals, our DFT code's and VASP's mean charges of an element differed by 0.01 e in the median, and by about 0.3 e at most, in perchlorates, where our DFT code's match a calculation with all the electrons."}, "notes": ["Sites are numbered by element in the order of the structure's list, and are given only where an element's atoms differ by 0.05 e or more.", "A Bader charge is not an oxidation state: in a salt it's usually smaller, and in an alloy it also counts how the atoms share the space.", "Our own script averages the atoms' charges, and gives any maximum of the density on a bond between two like atoms of a non-metal or metalloid to those atoms.", "The remaining notes are on the crystal's structure and ground state.", "The gap in r²SCAN is typically 20 to 30% too narrow, by our tests."], "structure": {"cell": {"a": 13.254, "b": 10.135, "c": 8.917, "beta": 110.62}, "sites": [["N", "4e", 0, 0.1087, 0.25], ["N", "8f", 0.1112, 0.2023, 0.9584], ["H", "8f", 0.0321, 0.1704, 0.9328], ["H", "8f", 0.0414, 0.0453, 0.1985], ["H", "8f", 0.0533, 0.1666, 0.3343], ["H", "8f", 0.1116, 0.2566, 0.8609], ["H", "8f", 0.1372, 0.2626, 0.0571], ["H", "8f", 0.1606, 0.1206, 0.9746], ["Al", "8f", 0.1668, 0.4234, 0.5799], ["P", "4e", 0, 0.5069, 0.25], ["P", "8f", 0.2079, 0.1214, 0.658], ["O", "8f", 0.0562, 0.4156, 0.3934], ["O", "8f", 0.0784, 0.402, 0.7069], ["O", "8f", 0.0921, 0.0921, 0.6417], ["O", "8f", 0.2122, 0.4208, 0.1758], ["O", "8f", 0.2298, 0.2701, 0.6531], ["O", "8f", 0.2326, 0.0478, 0.5243]], "relaxed_in": "r²SCAN", "starting_structure": "a measured one from the Crystallography Open Database"}, "values": {"mean_charges_e": {"N": -1.2, "H": 0.51, "Al": 2.61, "P": 3.9, "O": -1.62}, "charges_of_unlike_sites_e": {"H1": 0.53, "H2": 0.54, "H3": 0.47, "H4": 0.5, "H5": 0.49, "H6": 0.51, "O1": -1.64, "O2": -1.62, "O3": -1.56, "O4": -1.63, "O5": -1.64, "O6": -1.62}, "mean_basin_volumes_Å3": {"N": 15.5, "H": 2.6, "Al": 3.4, "P": 2.7, "O": 15.7}}, "ground_state": {"method": "r²SCAN", "program": "our DFT code", "energy_above_hull_meV_per_atom": 0, "magnetic_order": "none"}, "run_times": {"this_property": ["Our DFT code, r²SCAN single point with Bader charges (64 atoms, 75 k-points): 64 s on 16 vCPUs (AMD EPYC)."]}}